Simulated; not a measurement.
{"formula": "LiSH·H2O", "space_group": "C2/m", "property": "electric field gradients and quadrupole couplings", "method": {"name": "r²SCAN+rVV10", "program": "dft", "known_error": "In our tests on 74 crystals, 83 quadrupole couplings of various elements lay typically 10% from the measured ones, and within 25% four times in five, though small ones can be far off."}, "notes": ["The gradients are for atoms at rest. Vzz is the tensor's principal value of largest size. A coupling is the size of eQVzz/h, for the isotope's tabulated quadrupole moment Q (Stone, IAEA, INDC(NDS)-0833, 2021). A site's number counts its element's sites in the structure's order.", "Our tests had no ²H. Where water or a CH₃, NH₃ or NH₄ group turns, a measured coupling is an average, and can be far smaller.", "The remaining notes are on the crystal's structure and ground state.", "The gap in r²SCAN+rVV10 is typically 20 to 30% too narrow, by our tests."], "caution": "Some of these results are doubtful; see the notes after them.", "structure": {"cell": {"a": 8.798, "b": 9.011, "c": 3.584, "beta": 105.17}, "sites": [["Li", "4g", 0, 0.1658, 0], ["O", "4h", 0, 0.2701, 0.5], ["H", "4i", 0.2757, 0, 0.8305], ["H", "8j", 0.0912, 0.3382, 0.584], ["S", "4i", 0.2306, 0, 0.1617]], "relaxed_in": "r²SCAN+rVV10", "starting_structure": "a calculated one, made by putting other elements into a structure from the Materials Project or the Crystallography Open Database and relaxing it with the learned potential PET-OMat"}, "values": {"sites": {"Li": {"Vzz_1e21_V_per_m2": -0.101, "asymmetry": 0.22, "Vzz_axis": "at 28° to its shortest bond (to O)", "isotope": "7Li", "quadrupole_coupling_size_MHz": 0.098, "highest_NQR_line_MHz": 0.049}, "O": {"Vzz_1e21_V_per_m2": -11.5, "asymmetry": 0.92, "isotope": "17O", "quadrupole_coupling_size_MHz": 7.11, "highest_NQR_line_MHz": 1.91}, "H1": {"Vzz_1e21_V_per_m2": 2.17, "asymmetry": 0.02, "isotope": "2H", "quadrupole_coupling_size_MHz": 0.15, "highest_NQR_line_MHz": 0.113}, "H2": {"Vzz_1e21_V_per_m2": 3.12, "asymmetry": 0.1, "isotope": "2H", "quadrupole_coupling_size_MHz": 0.215, "highest_NQR_line_MHz": 0.167}, "S": {"Vzz_1e21_V_per_m2": 16.0, "asymmetry": 0.06, "isotope": "33S", "quadrupole_coupling_size_MHz": 26.9, "highest_NQR_line_MHz": 13.5}}}, "ground_state": {"method": "r²SCAN+rVV10", "program": "dft", "energy_above_hull_meV_per_atom": 0, "magnetic_order": "none"}, "notes_on_the_results": {"notes": ["Where the asymmetry is near 1, Vzz's sign and axis say little."]}, "run_times": {"this_property": ["r²SCAN+rVV10 single point with electric field gradients (12 atoms, 288 k-points): 2 s on 16 vCPUs (AMD EPYC)."]}}